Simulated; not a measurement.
{"formula": "NaPaBrCl4", "space_group": "C2/m", "property": "Bader charges", "method": {"name": "r²SCAN+rVV10, with Bader's analysis of the density", "program": "our DFT code", "known_error": "In our tests on over 100 crystals, our DFT code's and VASP's mean charges of an element differed by 0.01 e in the median, and by about 0.3 e at most, in perchlorates, where our DFT code's match a calculation with all the electrons."}, "notes": ["Sites are numbered by element in the order of the structure's list, and are given only where an element's atoms differ by 0.05 e or more.", "A Bader charge is not an oxidation state: in a salt it's usually smaller, and in an alloy it also counts how the atoms share the space.", "Our own script averages the atoms' charges, and gives any maximum of the density on a bond between two like atoms of a non-metal or metalloid to those atoms.", "The values leave out spin–orbit coupling.", "The remaining notes are on the crystal's structure and ground state.", "Few compounds of Pa have been made, so a missing competing phase is likelier than usual.", "A partly filled 5f shell has several states in r²SCAN, and a calculation can end in one that is up to 0.1 eV per atom above the lowest, with another gap and another ranking of the magnetic orders.", "r²SCAN puts the filled 5f levels of protactinium too high and the empty ones too low, so the real gap may be much wider than r²SCAN's, as it was by 1.5 to 2 eV in our tests of three dioxides.", "With spin–orbit coupling a gap in r²SCAN+rVV10 is usually too narrow, so it needn't be nearer the real one than the gap without.", "r²SCAN+rVV10 can choose the wrong magnetic order, or give one to a crystal that really has none."], "caution": "The crystal's structure or ground state is in some doubt; see the notes after the results.", "values": {"mean_charges_e": {"Na": 0.89, "Pa": 2.45, "Br": -0.59, "Cl": -0.69}, "charges_of_unlike_sites_e": {"Cl1": -0.73, "Cl2": -0.67, "Cl3": -0.68}, "mean_basin_volumes_Å3": {"Na": 9.9, "Pa": 20.4, "Br": 38.3, "Cl": 36.5}}, "structure": {"cell": {"a": 12.119, "b": 8.846, "c": 9.034, "beta": 106.12}, "sites": [["Na", "4i", 0.118, 0, 0.3803], ["Pa", "4i", 0.3473, 0, 0.801], ["Br", "4i", 0.4046, 0, 0.1352], ["Cl", "4i", 0.1189, 0, 0.6947], ["Cl", "4i", 0.3512, 0, 0.5157], ["Cl", "8j", 0.1449, 0.2072, 0.1734]], "relaxed_in": "r²SCAN+rVV10", "starting_structure": "a calculated one from the Alexandria database"}, "ground_state": {"method": "r²SCAN+rVV10", "program": "our DFT code", "energy_above_hull_meV_per_atom": 78, "magnetic_order": "antiferromagnetic", "kind_of_order_is_decided_in_this_method": false}, "notes_on_the_results": {"notes": ["The basins leave out 8% of the cell, where the density is under 0.001 electrons per bohr³.", "The remaining notes are on the crystal's structure and ground state.", "The crystal's relaxation moved far from the starting structure.", "The ground state's moments on protactinium are the spins alone, without the orbital moments that spin–orbit coupling brings. The real moments on protactinium, and their order, may be quite different, or they may vanish.", "The magnetic order is undecided, since the lowest states are too close to rank with confidence.", "The gap depends on the order: in r²SCAN+rVV10 and on the same k-points, another state, with a net moment of 1.0 μB per formula unit, has a gap that is 0.20 eV narrower."]}, "run_times": {"this_property": ["Our DFT code, r²SCAN+rVV10 single point with Bader charges (14 atoms, 84 k-points, spin-polarised): 2.4 min on 16 vCPUs (Intel Xeon)."]}}